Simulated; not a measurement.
{"formula": "PrPt2", "space_group": "Fd-3m", "property": "relaxed structure and ground state", "method": {"name": "BEEF-vdW", "program": "VASP 6.6.1", "in_general": "The crystal is relaxed with density functional theory in VASP, a plane-wave PAW code, using BEEF-vdW, a nonlocal van der Waals functional that was trained on molecules, solids and surfaces, with spin. DFT starts from a learned potential's guess (PET-MAD or PET-OMat) where that lies near the starting structure, and from the starting structure too where the guess goes far. A few collinear magnetic orders are tried wherever a moment survives, and the relaxation keeps the starting symmetry unless such an order lowers it. All this is at 0 K, for perfectly ordered crystals, without zero-point energy, spin–orbit coupling or a Hubbard U. VASP gives the energies, forces and stresses, and our own optimiser moves the atoms and the cell, with the stress corrected for the finite cutoff.", "caveats": ["Holding 4f in the core can leave false steps in formation energy against La and Lu, which keep it in the valence. We haven't measured them in BEEF-vdW. A frozen 4f shell overstates the lanthanides' contraction. In our r²SCAN tests against measured cells, insulators' volumes were typically 2% too large with Pr or Nd and 1 to 2% too small with Dy to Tm, against 0.5% too large with Y, La or Lu.", "Our PAW files hold the 4f electrons of Pr in the core, as those of a trivalent ion, so its 4f moments and levels are left out unless a method treats that shell by name."]}, "notes": ["Pr is calculated as trivalent, with its 4f electrons held in the core, so their moment and levels are left out.", "Holding 4f in the core can leave false steps in formation energy against La and Lu, which keep it in the valence. We haven't measured them in BEEF-vdW. A frozen 4f shell overstates the lanthanides' contraction. In our r²SCAN tests against measured cells, insulators' volumes were typically 2% too large with Pr or Nd and 1 to 2% too small with Dy to Tm, against 0.5% too large with Y, La or Lu."], "structure": {"origin_choice": 2, "cell": {"a": 7.882}, "sites": [["Pr", "8a", 0.125, 0.125, 0.125], ["Pt", "16d", 0.5, 0.5, 0.5]], "relaxed_in": "BEEF-vdW", "starting_structure": "a measured one from the Crystallography Open Database", "before_relaxation": {"space_group": "Fd-3m", "origin_choice": 2, "cell": {"a": 7.709}, "sites": [["Pr", "8a", 0.125, 0.125, 0.125], ["Pt", "16d", 0.5, 0.5, 0.5]]}}, "values": {"volume_Å3_per_atom": 20.41, "density_g_per_cm3": 14.41, "formation_energy_eV_per_atom": -1.014, "band_gap_eV": 0.0, "magnetic_order_without_4f_moments": "none"}, "measured": ["Measured at an unlisted temperature: a = 7.709 Å (Cryst. Electr. Field Eff. f-Electron Magn., Proc. 4th Int. Conf. 1981, 13, 1982; COD 1538203). The relaxed volume is 6.9% larger."], "notes_on_the_results": {"notes": ["Relaxed PrPt₂: space group Fd-3m, 6 atoms in the primitive cell, 20.41 Å³ per atom, 14.41 g/cm³", "Neighbours: Pr has 12 Pt at 3.27 Å and 4 Pr at 3.41 Å. Pt has 6 Pt at 2.79 Å and 6 Pr at 3.27 Å [icosahedron].", "Formation energy: −1.014 eV per atom, from double hcp Pr (space group P6_3/mmc) and fcc Pt (space group Fm-3m, ferromagnetic in BEEF-vdW, unlike the real metal).", "Magnetism: no moments. No lower state came from starting with parallel spins. Pr's 4f moment is left out, since its 4f electrons are held in the core.", "Band gap (BEEF-vdW): none, so it is a metal. The density of states at the Fermi level, averaged over about 0.1 eV, is 0.31 per eV per atom."]}, "run_times": {"this_calculation": ["The learned potential PET-OMat, first guess at the structure, which DFT may not use (6 atoms): 7 s on 4 vCPUs (Intel Xeon).", "VASP, BEEF-vdW single point, 4 runs (6 atoms): from 20 s (6×6×6 k-mesh, light settings) to 48 s (6×6×6 k-mesh, spin-polarised, light settings) on 16 vCPUs (AMD EPYC), summing to 2.2 min.", "The learned potential PET-OMat, finite-difference Hessian to precondition DFT's relaxation (6 atoms): 10 s on 4 vCPUs (AMD EPYC).", "VASP, BEEF-vdW relaxation (6 atoms, 6×6×6 k-mesh, 3 steps): 75 s on 16 vCPUs (Intel Xeon).", "VASP, BEEF-vdW single point with band energies (6 atoms, 7×7×7 k-mesh, bands at 45 k-points): 60 s on 16 vCPUs (AMD EPYC).", "Together these used 73 vCPU-minutes."]}}